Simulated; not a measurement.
{"formula": "Li2MgNpS4", "space_group": "P2/m", "property": "altermagnetism and spin splitting", "method": {"name": "r²SCAN", "program": "dft", "known_error": "Its classing of a given order agreed with a second analysis for all 137 antiferromagnets in our tests, so it is as sure as the calculated order and structure."}, "notes": ["These values belong to the calculated collinear order, which may well not be the real one, and another order would have others.", "In the calculated order, spins are parallel out to 3.87 Å, and opposed in all of the Np–Np pairs at 6.50 Å and in 4/5 at 7.56 Å. The real crystal's pattern can be another.", "The values leave out spin–orbit coupling.", "The remaining notes are on the crystal's structure and ground state.", "A partly filled 5f shell has several states in r²SCAN, and a calculation can end in one that is up to 0.1 eV per atom above the lowest, with another gap and another ranking of the magnetic orders.", "The moments on neptunium are the spins alone, without the orbital moment, which opposes the spin and is usually as large or larger. The real moments on neptunium, and their order, may be quite different, or they may vanish.", "r²SCAN puts the filled 5f levels of neptunium too high and the empty ones too low, so the real gap may be much wider than r²SCAN's.", "r²SCAN can choose the wrong magnetic order, or give one to a crystal that really has none."], "values": {"is_altermagnet": false, "largest_spin_moment_within_a_sphere_μB": 2.91}, "structure": {"cell": {"a": 6.502, "b": 3.869, "c": 6.497, "beta": 108.89}, "sites": [["Li", "1a", 0, 0, 0], ["Li", "1e", 0.5, 0.5, 0], ["Mg", "1f", 0, 0.5, 0.5], ["Np", "1g", 0.5, 0, 0.5], ["S", "2m", 0.2404, 0, 0.7394], ["S", "2n", 0.2475, 0.5, 0.2492]], "relaxed_in": "r²SCAN", "starting_structure": "a calculated one from the Alexandria database"}, "ground_state": {"method": "r²SCAN", "program": "dft", "energy_above_hull_meV_per_atom": 5, "magnetic_order": "antiferromagnetic"}, "notes_on_the_results": {"notes": ["It isn't an altermagnet, since a translation takes one spin's atoms to the other's, which makes the two spins' bands the same at every k-point. None of the orders that were searched is one."]}}